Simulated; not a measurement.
{"formula": "CaIn2Bi", "space_group": "I-4m2", "property": "plasma frequency and Fermi velocity", "method": {"name": "r²SCAN+rVV10", "program": "The DFT code and BoltzTraP2 26.3.1", "known_error": "In our tests on 28 metals, its plasma frequencies missed the measured ones by 13% in the median and were mostly too high, most of all in the magnets Fe and FeSn, at 1.7 and 2.6 times the measured."}, "notes": ["BoltzTraP2 interpolated the bands from 1221 irreducible k-points. The sums over the Fermi surface are at 300 K, without spin–orbit coupling. The plasma frequency is Drude's, unscreened. All electrons are taken to have one mean free path λ, which isn't calculated. Correlations that make electrons heavier are left out."], "caution": "The crystal's structure or ground state is in some doubt; see the notes after the results.", "values": {"plasma_frequency_eV": 4.62, "rms_fermi_velocity_1e5_m_per_s": 7.6, "resistivity_times_mean_free_path_1e-16_ohm_m2": 18.4, "lowest_plasma_frequency_eV": 4.29, "highest_plasma_frequency_eV": 5.21, "resistivity_times_mean_free_path_along_best_axis_1e-16_ohm_m2": 15.4, "resistivity_times_mean_free_path_along_worst_axis_1e-16_ohm_m2": 20.4}, "structure": {"cell": {"a": 4.725, "c": 9.856}, "sites": [["Ca", "2a", 0, 0, 0], ["In", "2b", 0, 0, 0.5], ["In", "2c", 0, 0.5, 0.25], ["Bi", "2d", 0, 0.5, 0.75]], "relaxed_in": "r²SCAN+rVV10", "starting_structure": "a calculated one from the Alexandria database"}, "ground_state": {"method": "r²SCAN+rVV10", "program": "dft", "energy_above_hull_meV_per_atom": 82, "magnetic_order": "none"}, "notes_on_the_results": {"notes": ["The plasma frequency is 4.29 eV in the ab plane and 5.21 along c, with a root mean square of 4.62. On their own k-mesh, these sums have 0.39 states per eV and atom at the Fermi level.", "The resistivity times λ is 20.4 × 10⁻¹⁶ Ω m² in the ab plane and 15.4 along c, with a harmonic mean of 18.4.", "The remaining notes are on the crystal's structure and ground state.", "Another structure of this formula, one from Alexandria in space group P4/mmm, lies 41 meV per atom below the crystal."]}, "run_times": {"this_property": ["r²SCAN+rVV10 single point with band energies, 5 runs (4 atoms, 400 k-points): from 15 s (bands at 84 k-points) to 38 s (bands at 320 k-points) on 4 vCPUs (Intel Xeon), summing to 2.4 min.", "r²SCAN+rVV10 single point with band energies, 2 runs (4 atoms, 400 k-points): 11 s (bands at 452 k-points) and 21 s (bands at 1,221 k-points) on 16 vCPUs (Intel Xeon).", "BoltzTraP2, band interpolation and Boltzmann transport, 4 runs (4 atoms, 4 bands): from 9 s (84 irreducible k-points) to 18 s (1,221 irreducible k-points) on 4 vCPUs (AMD EPYC), summing to 49 s.", "Together these used 22 vCPU-minutes."]}}